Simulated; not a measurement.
{"series": "Ions by the loss of acac from Ga(acac)ₙ, in the gas", "what_changes": "the number of acac ligands, n", "about": "These values are gathered from the members' own records, and the series may have further members that aren't given here. A pair of members is compared in the methods that have both. The methods disagree on it if two put it in opposite orders, each by more than any stated margin, and it's otherwise too close to tell if one is within that margin. Signs are counted likewise. A percentage is null where the mean size is within the margin. Agreement between methods doesn't show that they're right.", "quantities": [{"quantity": "the threshold at 0 K of dissociative attachment, with the electron on what is lost, in eV", "methods_and_checks": ["A threshold is the least energy that an electron has to bring for the parts at rest, with no barrier or resonance calculated, and a negative one means that the step gives out energy. Single points in PySCF, in a triple-zeta basis with diffuse functions (quadruple zeta for CCSD(T)), on ωB97X-D3(BJ) structures, with a shared spin–orbit shift and, unless the value is vertical, zero-point energy. A member may never have been made. Each ion has the lowest form that any start reached. Other isomers weren't searched for, and may lie lower. Thresholds of attachment aren't checked against measurements."], "members": [{"member": "e⁻ + Ga(acac) → Ga + acac⁻", "ωB97M-V": 1.57, "PBE0-D3(BJ)": 1.56, "r²SCAN-D4": 1.62, "B2GP-PLYP-D3(BJ)": 1.67, "CCSD(T)": 1.58}, {"member": "e⁻ + Ga(acac)2 → Ga(acac) + acac⁻", "ωB97M-V": -0.92, "PBE0-D3(BJ)": -0.7, "r²SCAN-D4": -0.51, "B2GP-PLYP-D3(BJ)": -0.74}, {"member": "e⁻ + Ga(acac)3 → Ga(acac)2 + acac⁻", "ωB97M-V": 1.55, "PBE0-D3(BJ)": 1.31, "r²SCAN-D4": 1.32, "B2GP-PLYP-D3(BJ)": 1.63}], "agreement": {"margin": 0.05, "all methods": {"on_each_member's_sign": {"agree": 3, "disagree": 0}, "on_each_pair's_order": {"agree": 2, "disagree": 0, "too_close_to_tell": 1}}, "PBE0-D3(BJ) against ωB97M-V": {"on_each_member's_sign": {"agree": 3, "disagree": 0}, "on_each_pair's_order": {"agree": 2, "disagree": 0, "too_close_to_tell": 1}, "mean_difference": -0.01, "mean_absolute_difference_as_percent_of_the_mean_size": 11.6, "mean_absolute_difference_in_changes_between_members_as_percent_of_their_mean_size": 18.5}, "r²SCAN-D4 against ωB97M-V": {"on_each_member's_sign": {"agree": 3, "disagree": 0}, "on_each_pair's_order": {"agree": 2, "disagree": 0, "too_close_to_tell": 1}, "mean_difference": 0.0767, "mean_absolute_difference_as_percent_of_the_mean_size": 17.1, "mean_absolute_difference_in_changes_between_members_as_percent_of_their_mean_size": 25.7}, "B2GP-PLYP-D3(BJ) against ωB97M-V": {"on_each_member's_sign": {"agree": 3, "disagree": 0}, "on_each_pair's_order": {"agree": 2, "disagree": 0, "too_close_to_tell": 1}, "mean_difference": 0.12, "mean_absolute_difference_as_percent_of_the_mean_size": 8.9, "mean_absolute_difference_in_changes_between_members_as_percent_of_their_mean_size": 4.0}}}, {"quantity": "the threshold at 0 K of dissociative ionisation, in eV", "methods_and_checks": ["A threshold is the least energy that an electron has to bring for the parts at rest, with no barrier or resonance calculated, and a negative one means that the step gives out energy. Single points in PySCF, in a triple-zeta basis with diffuse functions (quadruple zeta for CCSD(T)), on ωB97X-D3(BJ) structures, with a shared spin–orbit shift and, unless the value is vertical, zero-point energy. A member may never have been made. Each ion has the lowest form that any start reached. Other isomers weren't searched for, and may lie lower. The check that follows covers only the members that are marked as within it. On 16 measured thresholds of dissociative ionisation (of halomethanes, three hydrides and three carbonyls), ωB97M-V is off by a mean of 0.25 eV (2.1%), which passes the limit of 3% that was set beforehand, as do its trends."], "members": [{"member": "e⁻ + Ga(acac) → Ga⁺ + acac + 2 e⁻", "ωB97M-V": 10.2, "PBE0-D3(BJ)": 10.29, "r²SCAN-D4": 10.49, "B2GP-PLYP-D3(BJ)": 10.43, "CCSD(T)": 10.3}, {"member": "e⁻ + Ga(acac)2 → Ga(acac)⁺ + acac + 2 e⁻", "ωB97M-V": 9.78, "PBE0-D3(BJ)": 9.81, "r²SCAN-D4": 9.96, "B2GP-PLYP-D3(BJ)": 9.92}, {"member": "e⁻ + Ga(acac)3 → Ga(acac)2⁺ + acac + 2 e⁻", "ωB97M-V": 8.74, "PBE0-D3(BJ)": 8.57, "r²SCAN-D4": 8.75, "B2GP-PLYP-D3(BJ)": 8.88}], "agreement": {"margin": 0.05, "all methods": {"on_each_member's_sign": {"agree": 3, "disagree": 0}, "on_each_pair's_order": {"agree": 3, "disagree": 0}}, "PBE0-D3(BJ) against ωB97M-V": {"on_each_member's_sign": {"agree": 3, "disagree": 0}, "on_each_pair's_order": {"agree": 3, "disagree": 0}, "mean_difference": -0.0167, "mean_absolute_difference_as_percent_of_the_mean_size": 1.0, "mean_absolute_difference_in_changes_between_members_as_percent_of_their_mean_size": 17.8}, "r²SCAN-D4 against ωB97M-V": {"on_each_member's_sign": {"agree": 3, "disagree": 0}, "on_each_pair's_order": {"agree": 3, "disagree": 0}, "mean_difference": 0.16, "mean_absolute_difference_as_percent_of_the_mean_size": 1.7, "mean_absolute_difference_in_changes_between_members_as_percent_of_their_mean_size": 19.2}, "B2GP-PLYP-D3(BJ) against ωB97M-V": {"on_each_member's_sign": {"agree": 3, "disagree": 0}, "on_each_pair's_order": {"agree": 3, "disagree": 0}, "mean_difference": 0.17, "mean_absolute_difference_as_percent_of_the_mean_size": 1.8, "mean_absolute_difference_in_changes_between_members_as_percent_of_their_mean_size": 6.2}}}, {"quantity": "the threshold at 0 K of dissociative attachment, with the electron on what remains, in eV", "methods_and_checks": ["A threshold is the least energy that an electron has to bring for the parts at rest, with no barrier or resonance calculated, and a negative one means that the step gives out energy. Single points in PySCF, in a triple-zeta basis with diffuse functions (quadruple zeta for CCSD(T)), on ωB97X-D3(BJ) structures, with a shared spin–orbit shift and, unless the value is vertical, zero-point energy. A member may never have been made. Each ion has the lowest form that any start reached. Other isomers weren't searched for, and may lie lower. Thresholds of attachment aren't checked against measurements."], "members": [{"member": "e⁻ + Ga(acac) → Ga⁻ + acac", "note": "One determinant may give only part of the spin–orbit lowering of the free Ga⁻, so thresholds that produce it may be too high.", "ωB97M-V": 4.11, "PBE0-D3(BJ)": 3.92, "r²SCAN-D4": 3.9, "B2GP-PLYP-D3(BJ)": 4.31, "CCSD(T)": 4.07}, {"member": "e⁻ + Ga(acac)2 → Ga(acac)⁻ + acac", "ωB97M-V": 1.62, "PBE0-D3(BJ)": 1.69, "r²SCAN-D4": 1.82, "B2GP-PLYP-D3(BJ)": 1.91}, {"member": "e⁻ + Ga(acac)3 → Ga(acac)2⁻ (rearranged) + acac", "note": "Ga(acac)2⁻ has 1 stretched or broken Ga–O bond (6.27 Å). So this value isn't comparable with an intact ion's.", "ωB97M-V": 2.3, "PBE0-D3(BJ)": 2.32, "r²SCAN-D4": 2.45, "B2GP-PLYP-D3(BJ)": 2.66}], "agreement": {"margin": 0.05, "all methods": {"on_each_member's_sign": {"agree": 3, "disagree": 0}, "on_each_pair's_order": {"agree": 3, "disagree": 0}}, "PBE0-D3(BJ) against ωB97M-V": {"on_each_member's_sign": {"agree": 3, "disagree": 0}, "on_each_pair's_order": {"agree": 3, "disagree": 0}, "mean_difference": -0.0333, "mean_absolute_difference_as_percent_of_the_mean_size": 3.5, "mean_absolute_difference_in_changes_between_members_as_percent_of_their_mean_size": 10.4}, "r²SCAN-D4 against ωB97M-V": {"on_each_member's_sign": {"agree": 3, "disagree": 0}, "on_each_pair's_order": {"agree": 3, "disagree": 0}, "mean_difference": 0.0467, "mean_absolute_difference_as_percent_of_the_mean_size": 7.0, "mean_absolute_difference_in_changes_between_members_as_percent_of_their_mean_size": 16.5}, "B2GP-PLYP-D3(BJ) against ωB97M-V": {"on_each_member's_sign": {"agree": 3, "disagree": 0}, "on_each_pair's_order": {"agree": 3, "disagree": 0}, "mean_difference": 0.283, "mean_absolute_difference_as_percent_of_the_mean_size": 10.6, "mean_absolute_difference_in_changes_between_members_as_percent_of_their_mean_size": 6.4}}}]}